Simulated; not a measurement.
{"formula": "SrMg2MoN4", "space_group": "Pmn2_1", "property": "electronic permittivity and Born charges", "method": {"name": "HSE06 perturbation theory, with the ions held, on the structure from r²SCAN", "program": "dft", "known_error": "In our tests of HSE06 on 19 crystals without moments, the electronic permittivity was typically 2% from the measured one, and at worst 35% too low."}, "notes": ["The indices and the reflectance, at normal incidence, hold well below the gap and above the vibrations, and the polarisability is by Clausius and Mossotti's relation. A single permittivity is a mean over directions, and the single index and the reflectance follow from the mean electronic permittivity. The principal indices are listed lowest first, and the birefringence is their spread.", "Tensors have x along a and y in the plane of a and b, and a Born tensor is that of the atom at its site's listed position, with a row for each direction of the field. An element's sites are numbered in the structure's order.", "The structure's stability wasn't tested in HSE06.", "The remaining notes are on the crystal's structure and ground state.", "The gap in r²SCAN is typically 20 to 30% too narrow, by our tests."], "structure": {"cell": {"a": 7.458, "b": 5.736, "c": 5.467}, "sites": [["Sr", "2a", 0, 0.1821, 0], ["Mg", "4b", 0.2467, 0.3286, 0.4843], ["Mo", "2a", 0, 0.8035, 0.4766], ["N", "2a", 0, 0.1313, 0.5218], ["N", "2a", 0, 0.7565, 0.1394], ["N", "4b", 0.2009, 0.6647, 0.6103]], "relaxed_in": "r²SCAN", "starting_structure": "a calculated one from the Alexandria database"}, "values": {"electronic_permittivity": 4.81, "refractive_index": 2.19, "principal_refractive_indices": [2.168, 2.203, 2.207], "birefringence": 0.038, "reflectance_below_the_gap": 0.14, "electronic_polarisability_Å3_per_formula_unit": 15.6, "electronic_permittivity_tensor": [[4.87, 0, 0], [0, 4.7, 0], [0, 0, 4.85]], "born_charges_e": [{"site": "Sr", "mean": 2.47, "tensor": [[2.79, 0, 0], [0, 2.2, -0.14], [0, -0.27, 2.42]]}, {"site": "Mg", "mean": 2.17, "tensor": [[2.05, -0.3, -0.35], [0.28, 2.29, 0.18], [0.45, -0.21, 2.15]]}, {"site": "Mo", "mean": 3.47, "tensor": [[3.58, 0, 0], [0, 3.19, -0.28], [0, -0.34, 3.64]]}, {"site": "N1", "mean": -2.46, "tensor": [[-1.52, 0, 0], [0, -4.03, -0.41], [0, -0.31, -1.82]]}, {"site": "N2", "mean": -2.5, "tensor": [[-1.47, 0, 0], [0, -1.59, -0.29], [0, -0.29, -4.42]]}, {"site": "N3", "mean": -2.66, "tensor": [[-3.74, 1.15, -0.99], [0.79, -2.18, 0.37], [-1.08, 0.51, -2.06]]}]}, "ground_state": {"method": "r²SCAN", "program": "dft", "energy_above_hull_meV_per_atom": 25, "magnetic_order": "none"}, "run_times": {"this_property": ["HSE06 single point (16 atoms, 18 k-points): 18 s on 16 vCPUs (Intel Xeon).", "HSE06 DFPT permittivity and Born charges with their ground state (16 atoms, 18 k-points, further k-points of its own for the field's response): 44 s on 16 vCPUs (AMD EPYC).", "Together these used 17 vCPU-minutes."]}}